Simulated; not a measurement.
{"formula": "Sr12Sn4N3", "space_group": "P4/mmm", "property": "plasma frequency and Fermi velocity", "method": {"name": "r²SCAN", "program": "The DFT code and BoltzTraP2 26.3.1", "known_error": "In our tests on 28 metals, its plasma frequencies missed the measured ones by 13% in the median and were mostly too high, most of all in the magnets Fe and FeSn, at 1.7 and 2.6 times the measured."}, "notes": ["BoltzTraP2 interpolated the bands from 637 irreducible k-points. The sums over the Fermi surface are at 300 K, without spin–orbit coupling. The plasma frequency is Drude's, unscreened. All electrons are taken to have one mean free path λ, which isn't calculated. Correlations that make electrons heavier are left out.", "These are the figures of the magnetic order that is given, and can change much with that order.", "The remaining notes are on the crystal's structure and ground state.", "r²SCAN can give a metal moments that are too large, or that the real one lacks, and can choose the wrong order."], "caution": "The crystal's structure or ground state is in some doubt; see the notes after the results.", "structure": {"cell": {"a": 5.246, "c": 21.16}, "sites": [["Sr", "2e", 0, 0.5, 0.5], ["Sr", "2f", 0, 0.5, 0], ["Sr", "2g", 0, 0, 0.1225], ["Sr", "2g", 0, 0, 0.3629], ["Sr", "4i", 0, 0.5, 0.2454], ["Sn", "2h", 0.5, 0.5, 0.1246], ["Sn", "2h", 0.5, 0.5, 0.3832], ["N", "1a", 0, 0, 0], ["N", "2g", 0, 0, 0.2497]], "relaxed_in": "r²SCAN", "starting_structure": "a calculated one from the Materials Project"}, "values": {"plasma_frequency_eV": 1.76, "rms_fermi_velocity_1e5_m_per_s": 2.56, "resistivity_times_mean_free_path_1e-16_ohm_m2": 43.2, "lowest_plasma_frequency_eV": 1.2, "highest_plasma_frequency_eV": 1.99, "resistivity_times_mean_free_path_along_best_axis_1e-16_ohm_m2": 34.0, "resistivity_times_mean_free_path_along_worst_axis_1e-16_ohm_m2": 93.5, "spin_polarisation_of_current_percent": -3}, "ground_state": {"method": "r²SCAN", "program": "dft", "energy_above_hull_meV_per_atom": 38, "magnetic_order": "ferromagnetic", "kind_of_order_is_decided_in_this_method": false}, "notes_on_the_results": {"notes": ["The plasma frequency is 1.99 eV in the ab plane and 1.20 along c, with a root mean square of 1.76.", "The resistivity times λ is 34.0 × 10⁻¹⁶ Ω m² in the ab plane and 93.5 along c, with a harmonic mean of 43.2.", "The mean plasma frequency is 1.23 eV for the majority spin and 1.27 eV for the minority spin, which add in squares. In these sums the two spins have 0.25 and 0.31 states per eV and atom, with root-mean-square velocities of 2.68 and 2.47 × 10⁵ m/s. With one relaxation time, the current's spin polarisation is 3%, in favour of the minority spin.", "The remaining notes are on the crystal's structure and ground state.", "The magnetic order is undecided, since the lowest states are too close to rank with confidence."]}, "run_times": {"this_property": ["r²SCAN single point with band energies, 9 runs (19 atoms, 196 k-points, spin-polarised): from 29 s (bands at 30 k-points) to 1.9 min (bands at 637 k-points) on 16 vCPUs (AMD EPYC), summing to 12 min.", "BoltzTraP2, band interpolation and Boltzmann transport, 5 runs (19 atoms, 33 bands): from 4 s (30 irreducible k-points) to 11 s (637 irreducible k-points) on 4 vCPUs (AMD EPYC), summing to 31 s.", "Together these used 3.4 vCPU-hours."]}}